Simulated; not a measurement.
{"formula": "Ba(OH)Br", "space_group": "Pnma", "property": "quasiparticle band gap", "method": {"name": "G₀W₀ from r²SCAN, without phonons or spin–orbit coupling, but for the values that name the coupling", "program": "dft", "known_error": "In our tests on 11 crystals to which it gave over 7 eV, G₀W₀ from r²SCAN missed the measured band gap by 0.45 eV on average and by up to 0.9, and was too wide in all five oxides and too narrow in three of four fluorides."}, "notes": ["For the gap with spin–orbit coupling, each band edge is moved as the coupling moves it in r²SCAN.", "Excitons absorb light below this gap: by some tens of meV in a covalent semiconductor, by up to several tenths of an eV in an oxide, and by 1 to 4 eV where molecular ions or separate groups, such as NO₂⁻ or VO₄³⁻, hold them.", "The DFT code gives the quasiparticle levels, and our own scripts extrapolate them in plane waves and k-points and interpolate them onto a denser mesh of k-points."], "values": {"band_gap_eV": 7.03, "gap_type": "direct", "valence_top_at": "Γ", "conduction_bottom_at": "Γ", "least_direct_gap_eV": 7.03, "numerical_error_eV": 0.08, "quasiparticle_weight_at_valence_top": 0.79, "quasiparticle_weight_at_conduction_bottom": 0.86, "gap_between_the_same_states_in_r²SCAN_eV": 5.06, "gap_between_the_same_states_with_bare_exchange_eV": 13.3, "band_gap_with_spin_orbit_eV": 6.95, "least_direct_gap_with_spin_orbit_eV": 6.95}, "structure": {"cell": {"a": 7.606, "b": 4.391, "c": 10.523}, "sites": [["Ba", "4c", 0.1966, 0.25, 0.0919], ["O", "4c", 0.3612, 0.25, 0.4624], ["H", "4c", 0.2645, 0.25, 0.4032], ["Br", "4c", 0.4654, 0.25, 0.8227]], "relaxed_in": "r²SCAN", "starting_structure": "a calculated one from the Materials Project"}, "ground_state": {"method": "r²SCAN", "program": "dft", "energy_above_hull_meV_per_atom": 0, "band_gap_eV": 5.06, "magnetic_order": "none"}, "notes_on_the_results": {"notes": ["On 18 k-points, with the screening and the empty bands cut off at 100 eV, G₀W₀'s gap is an unconverged 6.60 eV. Extrapolating the mesh, from 12 and 18 points, changes that by 0.00 eV. Extrapolating the basis, by runs with harder PAW files and cutoffs of up to 260 eV on a coarser mesh, and by a remainder that is fitted to higher cutoffs in small cells, changes it by +0.43 eV. The numerical error is about ±0.08 eV, mostly from the basis."]}, "run_times": {"this_property": ["G₀W₀@r²SCAN quasiparticle energies with their ground state, 4 runs (16 atoms): from 22 s (2 k-points, 846 bands, 100 eV screening cutoff) to 1.8 min (2 k-points, 1,759 bands, 165 eV screening cutoff) on 4 vCPUs (Intel Xeon), summing to 4.3 min.", "G₀W₀@r²SCAN quasiparticle energies with their ground state, 2 runs (16 atoms): 20 s (18 k-points, 846 bands, 100 eV screening cutoff) and 49 s (2 k-points, 3,413 bands, 260 eV screening cutoff) on 16 vCPUs (AMD EPYC).", "r²SCAN single point with band energies (16 atoms, 36 k-points, bands at 9 k-points): 11 s on 4 vCPUs (Intel Xeon).", "r²SCAN+SOC single point with band energies (16 atoms, 36 k-points, with a search for the band edges over many further k-points): 10 s on 16 vCPUs (AMD EPYC).", "Together these used 39 vCPU-minutes."]}}